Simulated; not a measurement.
{"formula": "Ni12GeSi3", "space_group": "P4/mmm", "property": "electric field gradients and quadrupole couplings", "method": {"name": "r²SCAN", "program": "our DFT code", "known_error": "In our tests on 74 crystals, 83 quadrupole couplings of various elements lay typically 10% from the measured ones, and within 25% four times in five, though small ones can be far off."}, "notes": ["The gradients are for atoms at rest. Vzz is the tensor's principal value of largest size. A coupling is the size of eQVzz/h, for the isotope's tabulated quadrupole moment Q (Stone, IAEA, INDC(NDS)-0833, 2021). A site's number counts its element's sites in the structure's order."], "caution": "Some of these results are doubtful; see the notes after them.", "structure": {"cell": {"a": 3.482, "c": 13.927}, "sites": [["Ni", "1a", 0, 0, 0], ["Ni", "1b", 0, 0, 0.5], ["Ni", "2g", 0, 0, 0.2527], ["Ni", "4i", 0, 0.5, 0.1297], ["Ni", "4i", 0, 0.5, 0.3763], ["Ge", "1c", 0.5, 0.5, 0], ["Si", "1d", 0.5, 0.5, 0.5], ["Si", "2h", 0.5, 0.5, 0.2524]], "relaxed_in": "r²SCAN", "starting_structure": "a guess, made by putting other elements into another crystal's structure, and relaxing or resizing it with learned potentials"}, "values": {"sites": {"Ni1": {"Vzz_1e21_V_per_m2": -5.11, "asymmetry": 0.0, "isotope": "61Ni", "quadrupole_coupling_size_MHz": 20.0, "highest_NQR_line_MHz": 10.0}, "Ni2": {"Vzz_1e21_V_per_m2": -5.05, "asymmetry": 0.0, "isotope": "61Ni", "quadrupole_coupling_size_MHz": 19.8, "highest_NQR_line_MHz": 9.9}, "Ni3": {"Vzz_1e21_V_per_m2": -5.06, "asymmetry": 0.0, "isotope": "61Ni", "quadrupole_coupling_size_MHz": 19.8, "highest_NQR_line_MHz": 9.91}, "Ni4": {"Vzz_1e21_V_per_m2": -5.11, "asymmetry": 0.0, "isotope": "61Ni", "quadrupole_coupling_size_MHz": 20.0, "highest_NQR_line_MHz": 10.0}, "Ni5": {"Vzz_1e21_V_per_m2": -5.06, "asymmetry": 0.01, "isotope": "61Ni", "quadrupole_coupling_size_MHz": 19.8, "highest_NQR_line_MHz": 9.91}, "Ge": {"Vzz_1e21_V_per_m2": 1.11, "asymmetry": 0.0, "Vzz_axis": "along c", "isotope": "73Ge", "quadrupole_coupling_size_MHz": 5.27, "highest_NQR_line_MHz": 0.878}, "Si1": {"Vzz_1e21_V_per_m2": -0.03}, "Si2": {"Vzz_1e21_V_per_m2": -0.17, "asymmetry": 0.0}}}, "ground_state": {"method": "r²SCAN", "program": "our DFT code", "energy_above_hull_meV_per_atom": 1, "magnetic_order": "none"}, "notes_on_the_results": {"notes": ["By Löwdin's projections, Ge's p orbital along the axis of Vzz holds 1.04 electrons, and the two across it 1.04 each on average. These counts move charge from anions to cations, so they compare only between sites with like neighbours, and to about 0.03 electron. In our tests an imbalance of under 0.2 electron followed the gradient poorly.", "The gradient at Ni1, Ni2, Ni3, Ni4 and Ni5 is less sure than the known error says. In our repeats of gradients over 0.3 × 10²¹ V/m² that passed our other checks, our DFT code's and VASP's sizes differed by over a quarter at 17 of 48 sites of Ni and 12 of 44 of Ir, against 4% of all others.", "At Ni1, Ni2, Ni3, Ni4, Ni5, Si1 and Si2, a coarser mesh of k-points may change the gradient by up to a quarter, or by 0.04 × 10²¹ V/m² where it is small.", "At Si1 the asymmetry comes out as 0.00. Only Vzz is given as a value, and it shows only that the gradient is near zero, since in a metal so small a one may be mostly the k-mesh's noise."]}, "run_times": {"this_property": ["Our DFT code, r²SCAN single point with electric field gradients (16 atoms, 1,176 k-points): 31 s on 16 vCPUs (AMD EPYC).", "Our DFT code, r²SCAN single point with electric field gradients (16 atoms, 512 k-points): 54 s on 4 vCPUs (Intel Xeon).", "Our DFT code, r²SCAN single point (16 atoms, 1,350 k-points): 55 s on 16 vCPUs (AMD EPYC).", "Together these used 27 vCPU-minutes."]}}